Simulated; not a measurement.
{"formula": "Li2SO4·H2O", "space_group": "P2_1", "property": "the gap and the moments in a hybrid functional", "method": {"name": "a hybrid functional, starting from the crystal as relaxed in r²SCAN", "program": "dft", "settings": {"hybrid": "r2SCANh"}, "run_in": "r²SCANh", "as_run": ["The DFT code calculated the crystal as relaxed in r²SCAN, with no atom moved, in r²SCANh, which has 10% exact exchange at every range, with the rest of exchange and correlation from r²SCAN."], "in_general": "Bands and any moments are made self-consistent in the hybrid from the ground state's magnetic order, with atoms held and without spin–orbit coupling. The less a crystal screens, the more exact exchange it needs. In our tests against 125 nonmagnetic solids' measured gaps, HSE06 was mostly nearer where PBE0 gave under 5 eV, which averaged 0.5 too wide. PBE0 was nearer above. Beyond 6.5 eV both fell short. The DFT code gives the levels and the moments, and our own scripts find the band edges among them."}, "notes": ["The DFT code calculated the crystal as relaxed in r²SCAN, with no atom moved, in r²SCANh, which has 10% exact exchange at every range, with the rest of exchange and correlation from r²SCAN."], "structure": {"cell": {"a": 5.457, "b": 4.82, "c": 8.134, "beta": 107.05}, "sites": [["Li", "2a", 0.0593, 0, 0.3953], ["Li", "2a", 0.1959, 0.5099, 0.0068], ["H", "2a", 0.4719, 0.8927, 0.3149], ["H", "2a", 0.4931, 0.6348, 0.5485], ["S", "2a", 0.209, 0.0122, 0.7919], ["O", "2a", 0.0645, 0.124, 0.621], ["O", "2a", 0.1028, 0.1331, 0.9244], ["O", "2a", 0.1764, 0.7065, 0.79], ["O", "2a", 0.4138, 0.9645, 0.4088], ["O", "2a", 0.4811, 0.0869, 0.8287]], "relaxed_in": "r²SCAN", "starting_structure": "a measured one from the Crystallography Open Database"}, "values": {"band_gap_by_r²SCANh_in_eV": 7.41}, "notes_on_the_results": {"notes": ["Band gap (r²SCANh): 7.41 eV, direct, at Γ. r²SCAN's own gap is 6.48 eV, and direct."]}, "run_times": {"this_calculation": ["r²SCANh single point with band energies (20 atoms, 24 k-points, bands at 4 k-points): 57 s on 16 vCPUs (Intel Xeon)."]}}